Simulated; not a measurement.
{"formula": "CoCr3Te8", "space_group": "C2/m", "property": "electric field gradients and quadrupole couplings", "method": {"name": "r²SCAN+rVV10", "program": "dft", "known_error": "In our tests on 74 crystals, none a known magnet or with a U, 83 quadrupole couplings lay typically 10% from the measured ones, but small ones can be far off, and in four salts with nearly degenerate d orbitals Fe's Mössbauer splittings were mostly 1.6 to 3 times too large."}, "notes": ["The gradients are for atoms at rest. Vzz is the tensor's principal value of largest size. A coupling is the size of eQVzz/h, for the isotope's tabulated quadrupole moment Q (Stone, IAEA, INDC(NDS)-0833, 2021). A site's number counts its element's sites in the structure's order.", "Spin–orbit coupling is left out, which can move the gradients at and beside Te. In our tests it moved some heavy elements' by next to nothing, and Bi's in Bi₂Se₃ by over half.", "The gradients are those of the magnetic state, whose order, uneven filling of the orbitals or slight distortion can give a site a gradient or an asymmetry that the structure's symmetry forbids. Where it makes a site's atoms differ, the largest is given. An NQR line leaves out the hyperfine field of that order, which would split it.", "The remaining notes are on the crystal's structure and ground state.", "r²SCAN+rVV10 can give a metal moments that are too large, or that the real one lacks, and can choose the wrong order."], "caution": "Some of these results are doubtful; see the notes after them.", "structure": {"cell": {"a": 13.297, "b": 7.678, "c": 8.915, "beta": 138.38}, "sites": [["Co", "2a", 0, 0, 0], ["Cr", "2b", 0, 0.5, 0], ["Cr", "4e", 0.25, 0.25, 0], ["Te", "4i", 0.0354, 0, 0.7513], ["Te", "4i", 0.4633, 0, 0.2583], ["Te", "8j", 0.2024, 0.2401, 0.2449]], "relaxed_in": "r²SCAN+rVV10", "starting_structure": "a calculated one, made by putting other elements into a structure from the Materials Project or the Crystallography Open Database and relaxing it with the learned potential PET-OMat"}, "values": {"sites": {"Co": {"Vzz_1e21_V_per_m2": 0.73, "asymmetry": 0.15, "Vzz_axis": "at 65° to its shortest bond (to Te)", "isotope": "59Co", "quadrupole_coupling_size_MHz": 7.4, "highest_NQR_line_MHz": 1.58}, "Cr1": {"Vzz_1e21_V_per_m2": -0.28, "asymmetry": 0.9, "isotope": "53Cr", "quadrupole_coupling_size_MHz": 1.0, "highest_NQR_line_MHz": 0.566}, "Cr2": {"Vzz_1e21_V_per_m2": 0.34, "asymmetry": 0.56, "isotope": "53Cr", "quadrupole_coupling_size_MHz": 1.24, "highest_NQR_line_MHz": 0.654}, "Te1": {"Vzz_1e21_V_per_m2": 13.0, "asymmetry": 0.34}, "Te2": {"Vzz_1e21_V_per_m2": -1.87, "asymmetry": 0.58}, "Te3": {"Vzz_1e21_V_per_m2": 12.4, "asymmetry": 0.05}}}, "ground_state": {"method": "r²SCAN+rVV10", "program": "dft", "energy_above_hull_meV_per_atom": 47, "magnetic_order": "antiferromagnetic"}, "notes_on_the_results": {"notes": ["By Löwdin's projections, Co's d orbitals hold 7.94 electrons, and dxy + dx²−y² − (dxz + dyz)/2 − dz² is +0.03, with z along the axis of Vzz. These counts move charge from anions to cations, so they compare only between sites with like neighbours, and to about 0.03 electron. A positive imbalance makes Vzz more positive, but uneven p orbitals, which aren't counted, often outweigh it.", "At Cr1, Cr2, Te1, Te2 and Te3, a coarser mesh of k-points may change the gradient by up to a quarter, or by 0.04 × 10²¹ V/m² where it is small.", "Where the asymmetry is near 1, Vzz's sign and axis say little."]}, "run_times": {"this_property": ["r²SCAN+rVV10 single point with electric field gradients, 2 runs (24 atoms, spin-polarised): 1.9 min (180 k-points) and 4.0 min (360 k-points) on 16 vCPUs (AMD EPYC).", "r²SCAN+rVV10 single point (24 atoms, 180 k-points, spin-polarised): 3.1 min on 16 vCPUs (AMD EPYC).", "Together these used 2.4 vCPU-hours."]}}